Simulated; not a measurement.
{"formula": "La2Ir2Si2B", "space_group": "C2/m", "property": "relaxed structure and formation energy", "method": {"name": "r²SCAN", "program": "dft", "known_error": "On alloys and other crystals with few anions or none in our tests, it missed measured formation enthalpies by 0.05 eV per atom and volumes by 1.5% on average. Its competing phases and elements may have used any of our builds. Put on one zero, their energies agreed within 0.13 meV per atom in nine of ten, but about one magnetic run in fifty ended in another state."}, "notes": ["A learned potential took the relaxation's first steps, and DFT finished it. No distortion of lower symmetry was looked for, except any that an order of spins or orbitals brings, so the crystal may be unstable against one.", "The values with spin–orbit coupling rest on a further run, with no atom moved. All the others leave it out.", "The hull is built from a list of measured and predicted phases of these elements, in the same method. Most of those were relaxed by a learned potential and then loosely by DFT, which in a few left the potential's cell as it was.", "In our tests the cohesive energies of 22 transition metals missed by 0.4 eV per atom on average, and a compound carries its elements' errors in proportion.", "The states at the Fermi level are averaged over about 0.1 eV.", "Our list of phases has no other structure of this formula, so none was compared."], "values": {"formation_energy_eV_per_atom": -1.006, "energy_above_hull_meV_per_atom": 18, "cohesive_energy_eV_per_atom": 6.38, "band_gap_eV": 0.0, "states_at_fermi_level_per_eV_per_atom": 0.35, "unenhanced_sommerfeld_coefficient_mJ_per_K2_per_mol_of_atoms": 0.83, "density_g_per_cm3": 8.84, "volume_Å3_per_atom": 19.58, "magnetic_order": "none", "formation_energy_with_spin_orbit_eV_per_atom": -1.001, "band_gap_with_spin_orbit_eV": 0.0, "states_at_fermi_level_with_spin_orbit_per_eV_per_atom": 0.35, "dimensions_of_bonding": 3, "is_polar": false, "nearest_neighbours_Å": {"Ir–B": 1.96, "Ir–Si": 2.4, "La–B": 2.84}, "neighbours": {"La": "2 B at 2.84 Å, 5 Si (1 at 3.12, 2 at 3.24 and 2 at 3.34 Å), 6 Ir at 3.33 to 3.57 Å and 4 La (1 at 3.79, 1 at 3.85 and 2 at 3.94 Å) [1 more Si at 3.78 Å]", "Ir": "1 B at 1.96 Å, 3 Si (2 at 2.40 and 1 at 2.41 Å), 2 Ir at 2.98 Å and 6 La at 3.33 to 3.57 Å", "Si": "3 Ir (2 at 2.40 and 1 at 2.41 Å) and 5 La (1 at 3.12, 2 at 3.24 and 2 at 3.34 Å) [1 more La at 3.78 Å]", "B": "2 Ir at 1.96 Å (180° apart) and 4 La at 2.84 Å [BIr₂La₄ octahedron, angles 85 to 95°]"}, "shortest_distances_of_other_pairs_Å": {"Si–Si": 3.39}, "lowest_mixture_of_other_formulas": [{"formula": "LaIrSi", "space_group": "P2_13", "share_of_atoms": 0.714, "formation_energy_eV_per_atom": -1.099, "structure_is_from": "the Materials Project"}, {"formula": "LaB6", "space_group": "Pm-3m", "share_of_atoms": 0.167, "formation_energy_eV_per_atom": -0.628, "structure_is_from": "the Materials Project"}, {"formula": "LaIr2Si2", "space_group": "I4/mmm", "share_of_atoms": 0.119, "formation_energy_eV_per_atom": -1.125, "structure_is_from": "the Materials Project"}], "energy_above_that_mixture_meV_per_atom": 18}, "structure": {"cell": {"a": 11.396, "b": 4.182, "c": 7.284, "beta": 127.86}, "sites": [["La", "4i", 0.4352, 0, 0.6856], ["Ir", "4i", 0.1986, 0, 0.0816], ["Si", "4i", 0.1819, 0, 0.7347], ["B", "2a", 0, 0, 0]], "relaxed_in": "r²SCAN", "before_relaxation": {"source": "a calculated one from the Alexandria database", "space_group": "C2/m", "cell": {"a": 11.405, "b": 4.214, "c": 7.314, "beta": 129.28}, "sites": [["La", "4i", 0.4322, 0, 0.6879], ["Ir", "4i", 0.2027, 0, 0.0865], ["Si", "4i", 0.171, 0, 0.723], ["B", "2a", 0, 0, 0]]}}, "notes_on_the_results": {"notes": ["The formation energy is relative to double hcp La, fcc Ir, diamond Si and α-rhombohedral B.", "No lower state came from starting with parallel or opposed spins."]}, "run_times": {"relaxation_and_ground_state": ["The learned potential PET-MAD, first guess at the structure, which DFT may not use (7 atoms): 11 s on 4 vCPUs (AMD EPYC).", "r²SCAN single point, 8 runs (7 atoms): from 9 s (240 k-points, light settings) to 25 s (240 k-points, spin-polarised, light settings) on 4 vCPUs (AMD EPYC), summing to 2.1 min.", "r²SCAN single point, 5 runs: from 8 s (7 atoms, 672 k-points) to 16 s (14 atoms, 120 k-points, spin-polarised, light settings) on 16 vCPUs (AMD EPYC), summing to 57 s.", "r²SCAN relaxation (7 atoms, 288 k-points, 7 steps): 11 s on 16 vCPUs (AMD EPYC).", "r²SCAN single point with band energies (7 atoms, 360 k-points, bands at 477 k-points): 12 s on 16 vCPUs (AMD EPYC).", "r²SCAN single point with density of states (7 atoms, 144 k-points, 1,152-point k-mesh for the density of states): 9 s on 16 vCPUs (AMD EPYC).", "r²SCAN+SOC single point with density of states (7 atoms, 144 k-points, 1,152-point k-mesh for the density of states): 32 s on 16 vCPUs (AMD EPYC).", "Together these used 41 vCPU-minutes."]}}